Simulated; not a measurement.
{"material": "amorphous Hf₃₉Zr₃₂Al₂₉ oxide", "family": "amorphous high-κ oxides", "design": {"base": "Hf", "second": "Al", "second_percent": 29, "third": "Zr", "third_percent": 32, "fourth": null, "fourth_percent": 0, "nitrogen": 0}, "nominal_atomic_percent": {"Al": 10.16, "Hf": 13.66, "O": 64.97, "Zr": 11.21}, "method": "One cell of this glass, which learned potentials quenched from the melt and DFT then relaxed. One cell's values scatter about the glass's. Springs kept the hot anions from pairing. So fast a quench leaves more disorder than a real glass has, and the composition may really crystallise or unmix. VASP then calculated the cells in r²SCAN+rVV10 at one k-point, without spin. A cell counts as relaxed if no force is over 0.15 eV/Å. A learned potential proposes how the ions follow a strain or a field, and directions in which it slides are pinned. That can leave one cell's modulus a fifth too high. The moduli are Voigt's averages, an upper bound. Neighbours are counted within 1.32 times the cation's usual distance to its three nearest anions, and their means are over the cations. The mean bond length averages each kind of bond's median. The formation energy is from the elements' crystals and molecules, whose runs had their own cutoff and k-meshes, with no correction. The electrons' responses are plain r²SCAN's. The spectrum is of independent electrons on a finer mesh, with the empty bands raised by HSE06's shift. Tauc's line is fitted where α is 30,000 to 200,000 per cm, and no gap is given where it ends well below the cells' lowest transitions. The index is at 633 nm, from ε∞ in a finite field, with that spectrum's dispersion.", "check_against_measurements": {"summary": "Against measurements on dense films and bulk glasses of oxides and oxynitrides, this method's mean error, and its root-mean-square error in a change, were: density 1% low and 5% (45 cases); Young's modulus 18% low and 21% (29 cases); index 1% high and 3% (34 cases); dielectric constant κ 3% low and 37% (76 cases); Tauc gap 13% low and 23% (31 cases, and 1 with no value). Over amorphous materials of all sorts, they were 1% high and 2% for 50 bond lengths, and 1% high and 13% for 53 coordination numbers. No formation energy or thermal conductivity was compared.", "properties": {"density": {"bar": "met", "least_change_taken_as_resolved": "12%"}, "Young's modulus": {"bar": "missed, with an error in a change of 21% (23% among films), against a bar of 11% and 64% for predicting no change", "least_change_taken_as_resolved": "26%"}, "refractive index": {"bar": "missed, with an error in a change of 4.1% among films, against a bar of 3.5% and 19% for predicting no change", "least_change_taken_as_resolved": "7%"}, "dielectric constant κ": {"bar": "missed, with an error in a change of 37% (45% among films), against a bar of 15% and 90% for predicting no change", "least_change_taken_as_resolved": "57%"}, "Tauc gap": {"bar": "missed, with an error in a change of 23%, against a bar of 9% and 39% for predicting no change", "least_change_taken_as_resolved": "26%"}, "mean bond length": {"bar": "missed, with an error in a change of 2.7% among films, against a bar of 2% and 22% for predicting no change", "least_change_taken_as_resolved": "4%"}, "mean coordination number": {"bar": "missed, with an error in a change of 13% (15% among films), against a bar of 10% and 69% for predicting no change", "least_change_taken_as_resolved": "17%"}}}, "known_limit": "In the comparison with measurements, five of nine films with much La or Zr had a calculated κ of 1.6 to 1.8 times the measured one, though two of LaLuO₃ had a third too little. So a rise in κ that comes from adding either may not be real.", "atoms_in_the_cell": {"Al": 10, "Hf": 14, "O": 65, "Zr": 11}, "density_g_per_cm3": 6.669, "youngs_modulus_gpa": 139.857, "mean_coordination": 5.857, "mean_bond_length_angstrom": 2.042, "formation_energy_ev_per_atom": -3.563, "bulk_modulus_gpa": 124.973, "shear_modulus_gpa": 53.239, "failures": [], "structure_from_the_learned_potential": {"cubic_cell_side_angstrom": 10.666, "positions_angstrom": {"Al": [[10.201, 10.338, 3.737], [6.922, 3.147, 8.447], [2.758, 0.153, 3.922], [5.558, 4.996, 4.824], [7.887, 3.555, 3.284], [9.648, 2.434, 8.536], [1.449, 8.809, 7.99], [3.111, 4.569, 6.195], [1.472, 8.068, 4.637], [3.604, 7.637, 6.979]], "Hf": [[2.363, 2.776, 1.454], [9.198, 8.632, 8.302], [8.59, 7.747, 4.516], [3.093, 5.519, 2.802], [5.252, 8.253, 10.026], [0.268, 0.362, 10.662], [3.997, 0.016, 0.968], [0.433, 0.81, 6.413], [4.68, 8.107, 3.842], [7.185, 6.143, 7.713], [10.169, 4.547, 5.66], [7.964, 1.791, 5.807], [10.429, 5.573, 8.99], [5.795, 3.242, 0.984]], "O": [[9.359, 5.403, 7.198], [8.164, 8.098, 6.517], [4.078, 0.834, 4.79], [6.651, 5.006, 0.6], [1.127, 0.38, 4.522], [5.359, 1.382, 1.698], [7.646, 2.778, 1.628], [0.331, 1.154, 8.653], [9.305, 9.705, 10.101], [6.318, 2.704, 6.759], [9.459, 0.584, 5.1], [10.21, 5.27, 0.298], [4.088, 3.885, 2.009], [0.468, 3.617, 8.808], [8.695, 7.039, 2.354], [7.426, 9.705, 8.483], [3.391, 3.437, 7.65], [6.875, 10.613, 5.307], [6.646, 7.649, 3.866], [8.573, 3.84, 9.173], [7.049, 2.022, 3.929], [9.375, 4.306, 2.492], [4.281, 6.535, 10.285], [3.518, 8.793, 0.562], [0.501, 2.424, 0.739], [3.23, 3.469, 10.28], [1.257, 9.509, 9.749], [6.87, 8.0, 0.566], [4.123, 6.123, 4.53], [8.451, 9.553, 3.317], [1.983, 8.096, 6.331], [3.689, 5.913, 7.168], [4.695, 6.832, 2.231], [10.427, 10.433, 1.917], [2.5, 1.047, 10.5], [2.341, 1.265, 7.029], [1.879, 5.8, 9.31], [4.72, 8.451, 5.878], [6.512, 4.724, 3.324], [6.721, 5.698, 5.894], [10.506, 8.67, 4.352], [1.527, 4.149, 2.625], [4.352, 3.741, 5.248], [3.145, 8.349, 8.538], [5.41, 10.292, 10.23], [6.01, 4.737, 8.537], [2.766, 9.025, 3.848], [9.99, 2.529, 6.694], [2.714, 0.985, 2.362], [0.093, 7.806, 1.041], [5.832, 7.643, 8.151], [8.589, 6.903, 9.076], [2.045, 6.265, 1.301], [9.742, 6.101, 4.464], [9.169, 1.592, 10.289], [0.041, 9.684, 7.229], [8.074, 1.589, 8.023], [1.452, 4.457, 5.793], [7.612, 10.582, 1.213], [6.233, 2.309, 9.869], [5.043, 9.761, 2.696], [5.088, 0.3, 7.5], [1.535, 6.579, 3.725], [8.622, 3.513, 4.899], [0.321, 7.526, 8.587]], "Zr": [[7.371, 0.482, 9.919], [8.935, 8.865, 1.328], [1.967, 7.608, 10.481], [9.33, 3.446, 0.609], [6.2, 9.532, 6.822], [6.689, 0.271, 3.018], [4.409, 1.841, 6.393], [3.803, 5.086, 9.098], [2.073, 2.33, 8.841], [0.022, 6.018, 2.275], [6.68, 6.427, 1.921]]}}, "structure_relaxed_by_dft": {"cubic_cell_side_angstrom": 10.621, "positions_angstrom": {"Al": [[10.143, 10.281, 3.723], [6.866, 3.154, 8.425], [2.734, 0.139, 3.905], [5.549, 4.962, 4.771], [7.828, 3.521, 3.309], [9.602, 2.447, 8.494], [1.494, 8.81, 7.988], [3.126, 4.544, 6.171], [1.465, 8.037, 4.65], [3.662, 7.608, 6.96]], "Hf": [[2.309, 2.766, 1.44], [9.169, 8.614, 8.261], [8.534, 7.681, 4.467], [3.057, 5.494, 2.837], [5.165, 8.207, 9.9], [0.229, 0.437, 0.017], [3.949, 10.601, 0.964], [0.419, 0.821, 6.394], [4.677, 8.084, 3.789], [7.2, 6.103, 7.652], [10.156, 4.511, 5.62], [7.912, 1.787, 5.808], [10.422, 5.572, 8.954], [5.774, 3.231, 1.074]], "O": [[9.411, 5.474, 7.125], [8.126, 8.067, 6.476], [4.066, 0.794, 4.767], [7.065, 4.789, 0.652], [1.117, 0.349, 4.522], [5.269, 1.4, 1.671], [7.591, 2.558, 1.77], [0.31, 1.177, 8.614], [9.261, 9.716, 10.036], [6.281, 2.7, 6.772], [9.414, 0.608, 5.063], [10.141, 5.248, 0.291], [4.048, 3.88, 2.002], [0.49, 3.651, 8.703], [8.611, 6.99, 2.304], [7.352, 9.583, 8.474], [3.422, 3.424, 7.643], [6.871, 10.556, 5.251], [6.616, 7.572, 3.764], [8.517, 3.863, 9.01], [6.872, 2.085, 4.037], [9.301, 4.25, 2.481], [4.678, 6.316, 10.337], [3.505, 8.685, 0.551], [0.477, 2.478, 0.662], [3.201, 3.479, 10.245], [1.275, 9.544, 9.716], [6.839, 7.979, 0.51], [4.113, 6.095, 4.549], [8.402, 9.507, 3.29], [2.024, 8.104, 6.343], [3.641, 5.888, 7.16], [4.644, 6.777, 2.235], [10.366, 10.415, 1.912], [2.494, 1.057, 10.472], [2.333, 1.263, 7.0], [1.912, 5.844, 9.363], [4.712, 8.438, 5.813], [6.433, 4.67, 3.226], [6.753, 5.656, 5.813], [10.444, 8.616, 4.354], [1.47, 4.14, 2.619], [4.353, 3.706, 5.213], [3.222, 8.293, 8.552], [5.361, 10.246, 10.191], [5.995, 4.739, 8.488], [2.744, 8.972, 3.804], [9.93, 2.541, 6.667], [2.668, 0.969, 2.355], [0.057, 7.803, 1.055], [5.768, 7.572, 8.024], [8.571, 6.877, 9.034], [2.029, 6.27, 1.343], [9.683, 6.041, 4.393], [9.08, 1.658, 10.248], [0.053, 9.646, 7.208], [8.043, 1.529, 7.99], [1.482, 4.365, 5.735], [7.542, 10.53, 1.174], [6.226, 2.343, 9.88], [5.053, 9.747, 2.668], [5.103, 0.297, 7.488], [1.507, 6.534, 3.769], [8.588, 3.496, 4.887], [0.356, 7.54, 8.616]], "Zr": [[7.306, 0.47, 9.846], [8.83, 8.836, 1.301], [1.813, 7.637, 10.522], [9.057, 3.517, 0.583], [6.202, 9.478, 6.759], [6.666, 0.369, 2.983], [4.391, 1.819, 6.366], [3.811, 5.089, 9.088], [2.069, 2.337, 8.818], [0.002, 5.942, 2.283], [6.626, 6.392, 1.792]]}}, "run_times": ["melt and quench on the learned potential PET-MAD-S 1.6 (with VASP's single points, to correct its pressure), 6 runs (97 to 100 atoms): 3,409 to 7,644 s each on 4 vCPUs (AMD EPYC, Intel Xeon).", "r²SCAN+rVV10 relaxation in VASP, 6 runs (97 to 100 atoms): 330 to 1,892 s each on 16 vCPUs (AMD EPYC, Intel Xeon).", "r²SCAN response to a field in VASP, 4 runs (97 to 100 atoms): 1,641 to 1,850 s each on 16 vCPUs (AMD EPYC).", "r²SCAN+rVV10 force constants in VASP, 4 runs (97 to 100 atoms): 503 to 866 s each on 16 vCPUs (AMD EPYC, Intel Xeon).", "r²SCAN+rVV10 elastic constants in VASP, 6 runs (97 to 100 atoms): 813 to 1,381 s each on 16 vCPUs (AMD EPYC, Intel Xeon).", "HSE06 levels in VASP, 4 runs (97 to 100 atoms): 158 to 383 s each on 16 vCPUs (AMD EPYC).", "r²SCAN optical spectrum in VASP, 4 runs (97 to 100 atoms): 635 to 931 s each on 16 vCPUs (AMD EPYC, Intel Xeon)."]}